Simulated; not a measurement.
{"formula": "TaN", "space_group": "P-6m2", "property": "electric field gradients and quadrupole couplings", "method": {"name": "r²SCAN", "program": "dft", "known_error": "In our tests on 74 crystals, 83 quadrupole couplings of various elements lay typically 10% from the measured ones, and within 25% four times in five, though small ones can be far off."}, "notes": ["The gradients are for atoms at rest. Vzz is the tensor's principal value of largest size. A coupling is the size of eQVzz/h, for the isotope's tabulated quadrupole moment Q (Stone, IAEA, INDC(NDS)-0833, 2021).", "Spin–orbit coupling is left out, which can move the gradients at and beside Ta. In our tests it moved some heavy elements' by next to nothing, and Bi's in Bi₂Se₃ by over half.", "The remaining notes are on the crystal's structure and ground state.", "A real form can lie above another if it is made at high pressure or temperature. DFT can also misrank two forms, as r²SCAN puts rutile above anatase, and hcp Co above bcc."], "caution": "Some of these results are doubtful; see the notes after them.", "values": {"sites": {"Ta": {"Vzz_1e21_V_per_m2": 4.26, "asymmetry": 0.0, "isotope": "181Ta", "quadrupole_coupling_size_MHz": 326, "highest_NQR_line_MHz": 69.9}, "N": {"Vzz_1e21_V_per_m2": 0.1, "asymmetry": 0.0, "Vzz_axis": "along c", "isotope": "14N", "quadrupole_coupling_size_MHz": 0.05, "highest_NQR_line_MHz": 0.038}}}, "structure": {"cell": {"a": 2.936, "c": 2.885}, "sites": [["Ta", "1a", 0, 0, 0], ["N", "1d", "1/3", "2/3", 0.5]], "relaxed_in": "r²SCAN", "starting_structure": "a measured one from the Crystallography Open Database"}, "ground_state": {"method": "r²SCAN", "program": "dft", "energy_above_hull_meV_per_atom": 22, "magnetic_order": "none"}, "notes_on_the_results": {"notes": ["By Löwdin's projections, N's p orbital along the axis of Vzz holds 1.41 electrons, and the two across it 1.40 each on average. These counts move charge from anions to cations, so they compare only between sites with like neighbours, and to about 0.03 electron. So small an imbalance says little about the gradient.", "At Ta, a coarser mesh of k-points may change the gradient by up to a quarter, or by 0.04 × 10²¹ V/m² where it is small.", "The remaining notes are on the crystal's structure and ground state.", "The crystal lies 22 meV per atom above another structure of this formula, a measured one (COD 2106407) in space group P-62m."]}, "run_times": {"this_property": ["r²SCAN single point with electric field gradients, 2 runs (2 atoms): 9 s (28×28×28 k-mesh) and 17 s (56,316 k-points) on 4 vCPUs (AMD EPYC).", "r²SCAN single point (2 atoms, 23×23×23 k-mesh): 7 s on 4 vCPUs (AMD EPYC).", "Together these used 2.2 vCPU-minutes."]}}